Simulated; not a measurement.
{"formula": "Cr3PdP4", "space_group": "Pm", "property": "magnetic moments under pressure", "method": {"name": "r²SCAN, from cells of slightly less and more volume with the shape and atoms relaxed, at 0 K", "program": "dft", "known_error": "In our tests of r²SCAN on three strongly magnetic metals, the net moment's fall with pressure was within 12% of the measured one in two of them, but three times too small in YFe₂, and in 29 crystals whose d ln m/d ln V was 1 or more, another meta-GGA found no magnetic order in half, and typically differed by a factor of two in the rest."}, "notes": ["r²SCAN can give V, Cr or Mn moments that are too large, or that the real metal lacks, and may then make it far too soft. In one test, on ten metals in which a third or more of the atoms were of those elements and had at least 1 μB, three bulk moduli were 24 to 43% below the measured ones, and the rest within 18%.", "The remaining notes are on the crystal's structure and ground state.", "r²SCAN puts the magnetic metals Cr, Fe and Co too low in energy beside many of their compounds, so one that has been made can seem unstable, most of all where that element is among its competing phases.", "r²SCAN can give a metal moments that are too large, or that the real one lacks, and can choose the wrong order."], "caution": "The crystal's structure or ground state is in some doubt; see the notes after the results.", "structure": {"cell": {"a": 5.387, "b": 3.445, "c": 6.035, "beta": 90.18}, "sites": [["Cr", "1a", 0, 0, 0], ["Cr", "1a", 0.4983, 0, 0.9256], ["Cr", "1b", 0.5167, 0.5, 0.5219], ["Pd", "1b", 0.0154, 0.5, 0.4125], ["P", "1a", 0.3245, 0, 0.2883], ["P", "1a", 0.7933, 0, 0.6457], ["P", "1b", 0.2199, 0.5, 0.8029], ["P", "1b", 0.686, 0.5, 0.1387]], "relaxed_in": "r²SCAN", "starting_structure": "a guess, made by putting other elements into another crystal's structure, and relaxing or resizing it with learned potentials"}, "values": {"log_moment_slope_with_log_volume": 1.78, "hydrostatic_bulk_modulus_GPa": 97.1}, "ground_state": {"method": "r²SCAN", "program": "dft", "energy_above_hull_meV_per_atom": 80, "magnetic_order": "ferrimagnetic", "kind_of_order_is_decided_in_this_method": false}, "notes_on_the_results": {"notes": ["With 2% less and more volume (steps of 0.02 in ln V), and the shape and atoms relaxed, in the same magnetic order, the pressure changes by +2.06 and −1.83 GPa, which is a bulk modulus of 97.1 GPa. Each 1% of volume changes a by 0.27%, b by 0.48% and c by 0.25%, and the angles too.", "The integral of the spin density's size, which is 1.01 μB per atom, changes by −3.62% when squeezed and by +3.49% when stretched, so d ln m/d ln V is 1.78. The net moment changes by +0.131 and −0.118 μB per formula unit.", "The remaining notes are on the crystal's structure and ground state.", "The magnetic order is undecided, since the lowest states are too close to rank with confidence.", "Against the structure on which the magnetic orders were first compared, the lowest one's relaxation strains the crystal by up to 1.5% and shifts atoms by up to 0.06 Å."]}, "run_times": {"this_property": ["r²SCAN relaxation in a fixed cell, 7 runs (8 atoms, 770 k-points, spin-polarised): from 54 s (5 steps) to 1.9 min (4 steps) on 16 vCPUs, summing to 7.8 min."]}}